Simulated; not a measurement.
{"formula": "CsAg2P2Se6", "space_group": "P-1", "property": "plasma frequency and Fermi velocity", "method": {"name": "r²SCAN+rVV10", "program": "The DFT code and BoltzTraP2 26.3.1", "known_error": "In our tests on 28 metals, its plasma frequencies missed the measured ones by 13% in the median and were mostly too high, most of all in the magnets Fe and FeSn, at 1.7 and 2.6 times the measured."}, "notes": ["BoltzTraP2 interpolated the bands from 1010 irreducible k-points. The sums over the Fermi surface are at 300 K, without spin–orbit coupling. The plasma frequency is Drude's, unscreened. All electrons are taken to have one mean free path λ, which isn't calculated. Correlations that make electrons heavier are left out."], "caution": "The crystal's structure or ground state is in some doubt; see the notes after the results.", "values": {"plasma_frequency_eV": 1.5, "rms_fermi_velocity_1e5_m_per_s": 2.09, "resistivity_times_mean_free_path_1e-16_ohm_m2": 49.1, "lowest_plasma_frequency_eV": 0.65, "highest_plasma_frequency_eV": 2.14, "resistivity_times_mean_free_path_along_best_axis_1e-16_ohm_m2": 26.3, "resistivity_times_mean_free_path_along_worst_axis_1e-16_ohm_m2": 191}, "structure": {"cell": {"a": 6.468, "b": 6.851, "c": 8.823, "alpha": 75.34, "beta": 55.14, "gamma": 74.75}, "sites": [["Cs", "1a", 0, 0, 0], ["Ag", "2i", 0.4673, 0.7205, 0.4412], ["P", "2i", 0.1483, 0.4602, 0.3525], ["Se", "2i", 0.067, 0.5595, 0.7617], ["Se", "2i", 0.3671, 0.1658, 0.3911], ["Se", "2i", 0.3714, 0.7091, 0.1959]], "relaxed_in": "r²SCAN+rVV10", "starting_structure": "a calculated one from the Alexandria database"}, "ground_state": {"method": "r²SCAN+rVV10", "program": "dft", "energy_above_hull_meV_per_atom": 32, "magnetic_order": "none"}, "notes_on_the_results": {"notes": ["The plasma frequency is 2.14 eV at 13° from a, 1.31 at 22° from the normal to the ac plane and 0.65 at 10° from the normal to the ab plane, with a root mean square of 1.50. On their own k-mesh, these sums have 0.55 states per eV and atom at the Fermi level.", "The resistivity times λ is 26.3 × 10⁻¹⁶ Ω m² at 15° from a, 56.2 at 22° from [1−10] and 191 at 10° from the normal to the ab plane, with a harmonic mean of 49.1.", "The remaining notes are on the crystal's structure and ground state.", "The crystal's relaxation moved far from the starting structure.", "The ground state's Fermi level lies about 0.2 eV below a gap of about 1.5 eV, with 1 hole between them for every 11 atoms."]}, "run_times": {"this_property": ["r²SCAN+rVV10 single point with band energies, 5 runs (11 atoms, 160 k-points): from 28 s (bands at 386 k-points) to 81 s (bands at 1,010 k-points) on 16 vCPUs (Intel Xeon), summing to 3.6 min.", "BoltzTraP2, band interpolation and Boltzmann transport, 3 runs (11 atoms, 3 bands): from 2 s (141 irreducible k-points) to 4 s (1,010 irreducible k-points) on 4 vCPUs (AMD EPYC), summing to 9 s.", "Together these used 58 vCPU-minutes."]}}